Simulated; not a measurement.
{"formula": "Ba2GeSe2S2", "space_group": "P2_1/m", "property": "large polarons", "method": {"name": "r²SCAN+rVV10, by Fröhlich's model and Feynman's solution of it, from the band masses, the Born charges and the vibrations at Γ, with the response to a field in r²SCAN", "program": "dft", "known_error": "In our tests on six simple semiconductors and halides, the electrons' coupling lay within 20% of the value that follows from measurements in five (listed by Devreese, arXiv:cond-mat/0004497) and was half of it in CuCl (whose measured phonon we took from memory), and holes, edges of d or f bands and compounds of Pb, Bi or Po weren't tested."}, "notes": ["Spin–orbit coupling is left out. Where an edge is made of the levels of Se, other than s levels, it can change that carrier's mass severalfold, and the other values change with the mass.", "Masses are in electron masses, at the polar phonons' energy from each band edge, and α is the Fröhlich coupling. The model leaves out short-range forces, which can trap a carrier whatever its α.", "The remaining notes are on the crystal's structure and ground state.", "The gap in r²SCAN+rVV10 is typically 20 to 30% too narrow, by our tests."], "values": {"electron_frohlich_coupling": 2.21, "electron_polaron_binding_meV": 47, "electron_polaron_mass_m_e": 0.85, "hole_frohlich_coupling": 2.76, "hole_polaron_binding_meV": 60, "hole_polaron_mass_m_e": 1.8, "mean_longitudinal_polar_phonon_meV": 20}, "structure": {"cell": {"a": 6.955, "b": 6.854, "c": 8.992, "beta": 108.91}, "sites": [["Ba", "2e", 0.211, 0.25, 0.0464], ["Ba", "2e", 0.2632, 0.25, 0.5682], ["Ge", "2e", 0.7918, 0.25, 0.208], ["Se", "2e", 0.592, 0.25, 0.3745], ["Se", "2e", 0.6297, 0.25, 0.9336], ["S", "4f", 0.0013, 0.0031, 0.734]], "relaxed_in": "r²SCAN+rVV10", "starting_structure": "a calculated one from the Open Quantum Materials Database"}, "ground_state": {"method": "r²SCAN+rVV10", "program": "dft", "energy_above_hull_meV_per_atom": 0, "magnetic_order": "none"}, "notes_on_the_results": {"notes": ["ε∞ is 5.04 and ε₀ is 11.4, and 1/ε∞ − 1/ε₀, as a mean over directions, is 0.110. The longitudinal polar modes that screen most lie between 9 and 39 meV. One mean stands for them only roughly.", "Electrons, at Γ: the conductivity mass is 0.53, and α uses ⟨√m⟩² = 0.57. Summed over the polar modes, α is 2.21, and with a mean phonon of 20 meV the length √(ħ/2mω) is 18.1 Å. The polaron is bound by 46.5 meV, and its mass is 0.85. By direction and band, the masses run from about 0.38 to 1.4 or more, so one mass stands for them only roughly.", "Holes, at Γ: the conductivity mass is 0.69, and α uses ⟨√m⟩² = 0.95. Summed over the polar modes, α is 2.76, and with a mean phonon of 21 meV the length √(ħ/2mω) is 13.8 Å. The polaron is bound by 60.2 meV, and its mass is 1.8. With the band's anisotropy, the coupling is taken to add to the polaron's mass as α = 4.10 would in a round band. By direction and band, the masses run from about 0.28 to 2.6 or more, so one mass stands for them only roughly."]}, "run_times": {"this_property": ["r²SCAN+rVV10 finite-difference Γ-point phonons with their ground state (14 atoms, 36 k-points): 1.8 min on 16 vCPUs (Intel Xeon).", "r²SCAN DFPT permittivity and Born charges with their ground state (14 atoms, 36 k-points, further k-points of its own for the field's response): 58 s on 16 vCPUs (AMD EPYC).", "r²SCAN+rVV10 single point with band energies (14 atoms, 24 k-points, bands at 105 k-points): 21 s on 16 vCPUs (Intel Xeon).", "Together these used 50 vCPU-minutes."]}}